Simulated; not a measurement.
{"formula": "NiMn3Am4O12", "space_group": "P-1", "property": "plasma frequency and Fermi velocity", "method": {"name": "r²SCAN+U (U = 2.4 eV on Ni and 1.7 eV on Mn)", "program": "The DFT code and BoltzTraP2 26.3.1", "known_error": "In our tests on 28 metals, its plasma frequencies missed the measured ones by 13% in the median and were mostly too high, most of all in the magnets Fe and FeSn, at 1.7 and 2.6 times the measured."}, "notes": ["BoltzTraP2 interpolated the bands from 1190 irreducible k-points. The sums over the Fermi surface are at 300 K, without spin–orbit coupling. The plasma frequency is Drude's, unscreened. All electrons are taken to have one mean free path λ, which isn't calculated. Correlations that make electrons heavier are left out.", "In reality an actinide's 5f bands are much changed by spin–orbit coupling and by correlation, which are left out, so these figures are only a rough guide wherever those bands reach the Fermi level.", "These figures depend on the U, and this method can leave a real Mott insulator metallic.", "These are the figures of the magnetic order that is given, and can change much with that order.", "The remaining notes are on the crystal's structure and ground state.", "Nearly all the compounds of Am from which the hull is built are copies of like elements' compounds, so a missing competing phase is likelier than usual.", "A partly filled 5f shell has several states in r²SCAN, and a calculation can end in one that is up to 0.1 eV per atom above the lowest, with another gap and another ranking of the magnetic orders. In our tests against measurement, r²SCAN bound trivalent americium too weakly, by about 0.8 eV for each Am atom, and tetravalent by 0.4. So it can make americium divalent where it really isn't.", "The ground state's moments on americium are the spins alone, without the orbital moments that spin–orbit coupling brings. In trivalent americium, the usual kind, the orbital moment cancels the spin, so americium may really have no moment.", "r²SCAN puts the filled 5f levels of americium too high and the empty ones too low, which can close a gap, and then makes its magnetic order unreliable.", "r²SCAN+U can choose the wrong magnetic order, or give one to a crystal that really has none."], "caution": "Some of these results are doubtful; see the notes after them.", "structure": {"cell": {"a": 5.387, "b": 5.542, "c": 7.739, "alpha": 89.9, "beta": 90.42, "gamma": 90.7}, "sites": [["Ni", "1a", 0, 0, 0], ["Mn", "1b", 0, 0, 0.5], ["Mn", "1e", 0.5, 0.5, 0], ["Mn", "1h", 0.5, 0.5, 0.5], ["Am", "2i", 0.0058, 0.4513, 0.2468], ["Am", "2i", 0.4966, 0.9556, 0.2482], ["O", "2i", 0.0716, 0.9832, 0.7437], ["O", "2i", 0.205, 0.6865, 0.0336], ["O", "2i", 0.2054, 0.6789, 0.4628], ["O", "2i", 0.3046, 0.1872, 0.4647], ["O", "2i", 0.315, 0.2051, 0.0363], ["O", "2i", 0.4247, 0.4812, 0.7584]], "relaxed_in": "r²SCAN+U (U = 2.4 eV on Ni and 1.7 eV on Mn)", "starting_structure": "a guess, made by putting other elements into another crystal's structure, with its cell estimated from like compounds, by learned potentials and a fit to DFT's volumes"}, "values": {"plasma_frequency_eV": 0.22, "rms_fermi_velocity_1e5_m_per_s": 1.1, "resistivity_times_mean_free_path_1e-16_ohm_m2": null, "lowest_plasma_frequency_eV": 0.21, "highest_plasma_frequency_eV": 0.23, "resistivity_times_mean_free_path_along_best_axis_1e-16_ohm_m2": null, "resistivity_times_mean_free_path_along_worst_axis_1e-16_ohm_m2": null, "spin_polarisation_of_current_percent": -48}, "ground_state": {"method": "r²SCAN+U", "program": "dft", "energy_above_hull_meV_per_atom": 34, "magnetic_order": "ferrimagnetic", "kind_of_order_is_decided_in_this_method": false}, "notes_on_the_results": {"notes": ["The plasma frequency is 0.23 eV at 25° from [011], 0.22 at 11° from [11−1] and 0.21 at 20° from the normal to the bc plane, with a root mean square of 0.22.", "The resistivity times λ is 1100 × 10⁻¹⁶ Ω m² at 15° from [011], 1200 at 23° from the normal to the ac plane and 1400 at 11° from the normal to the bc plane, with a harmonic mean of 1200. A product of over 999 isn't given as a value, since it is only rough, and the k-mesh's noise can make it far too low.", "The mean plasma frequency is 0.11 eV for the majority spin and 0.19 eV for the minority spin, which add in squares. In these sums the two spins have 0.01 and 0.01 states per eV and atom, with root-mean-square velocities of 0.77 and 1.40 × 10⁵ m/s. With one relaxation time, the current's spin polarisation is 48%, in favour of the minority spin.", "In this method it has few carriers, whose number rests on a slight overlap of the bands, so these figures are only rough.", "The remaining notes are on the crystal's structure and ground state.", "The lowest calculated mixture of competing phases rests on the fitted energy of Ni, with which that metal's compounds are usually off by 0.1 eV for each of its atoms, and seldom by over 0.3. Alloys and other metal-rich compounds of Ni are left out in r²SCAN+U, and one of them might lower the mixture.", "The crystal comes out as a metal with its U, which suits insulators: a U favours moments, and an order of charges or orbitals that would open a gap can be missed.", "Spin–orbit coupling takes the ground state's density of states at the Fermi level from 0.02 to 0.31 per eV per atom."]}, "run_times": {"this_property": ["r²SCAN+U single point with band energies, 8 runs (20 atoms, 392 k-points, spin-polarised): from 3.5 min (bands at 166 k-points) to 8.6 min (bands at 397 k-points) on 16 vCPUs (Intel Xeon), summing to 43 min.", "BoltzTraP2, band interpolation and Boltzmann transport, 3 runs (20 atoms, 13 bands): from 5 s (166 irreducible k-points) to 9 s (1,190 irreducible k-points) on 4 vCPUs (AMD EPYC), summing to 20 s.", "Together these used 12 vCPU-hours."]}}